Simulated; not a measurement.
{"series": "The residual resistivity of CuAl2 (θ phase) with Nb on sites of Al", "what_changes": "their number", "about": "These values are gathered from the members' own records, and the series may have further members that aren't given here. A pair of members is compared in the methods that have both. The methods disagree on it if two put it in opposite orders, each by more than any stated margin, and it's otherwise too close to tell if one is within that margin. Signs are counted likewise. A percentage is null where the mean size is within the margin. Agreement between methods doesn't show that they're right.", "quantities": [{"quantity": "the residual resistivity, in µΩ·cm", "methods_and_checks": ["The Kubo–Greenwood formula on plane-wave DFT in VASP, with our own extrapolation from an added scattering rate η to none, in three random supercells of about 200 sites, with their atoms at rest after relaxations by a learned potential and then PBEsol. The cells' scatter leaves a value unsure by several per cent or more, in all the methods alike, so close members' order is unsure. We didn't calculate whether a crystal would hold so much disorder. We compared about 680 of our results with about 3 defects for each 100 sites, in PBEsol, with the dilute limit by another method and program, which they needn't match exactly. In hosts with ample carriers, about 530 defects with no spin gave a median of 0.99 times that limit, with four fifths between 0.78 and 1.22 times, and all between 0.3 and 2.5. Another 70 weak scatterers, whose limit is under 5 µΩ·cm, gave 0.8 to 2.3 times, and 34 that were run with spin 0.2 to 1.9. In semimetals and other hosts with few carriers, 46 gave 0.1 to 3.3 times. That leaves out the cases that we call unresolved and ten whose guests lay in another place, and no larger amount was compared. The functionals share these errors, so their spread is no bound on them. This method narrowly passed its lab check on crystals. r²SCAN (or PBEsol, for three with moments) was off by a factor of 1.32 on average, where our limit for passing is 1.35, against the measured residual resistivities of 21 crystals with 2 to 26% of vacancies or solutes. It gave 0.6 to 1.3 times the measured value, but 3.5 times for one nitride whose perfect crystal is unstable. It put in the right order all ten pairs that differ only in amount, and whose measured values differ by over 20%. None had interstitials or exchanged atoms, and none was of NiAl, TiN, Ru, Mo, Rh or Ir."], "members": [{"member": "2.9 for each 100 of all its sites, which is 4% of its Al sites", "note": "In the relaxation up to 4 of a cell's atoms on sites moved by over 0.6 Å, so many of its defects may have changed their form, and the name says only how they began.", "r²SCAN": 44.0, "PBEsol": 43.2, "LDA": 42.9}, {"member": "6.2 for each 100 of all its sites, which is 9% of its Al sites", "r²SCAN": 83.9, "PBEsol": 81.9, "LDA": 81.2}, {"member": "11.9 for each 100 of all its sites, which is 18% of its Al sites", "r²SCAN": 126.0, "PBEsol": 120.0, "LDA": 119.0}], "agreement": {"margin": 2.0, "all methods": {"on_each_member's_sign": {"agree": 3, "disagree": 0}, "on_each_pair's_order": {"agree": 3, "disagree": 0}}, "PBEsol against r²SCAN": {"on_each_member's_sign": {"agree": 3, "disagree": 0}, "on_each_pair's_order": {"agree": 3, "disagree": 0}, "mean_difference": -2.93, "mean_absolute_difference_as_percent_of_the_mean_size": 3.5, "mean_absolute_difference_in_changes_between_members_as_percent_of_their_mean_size": 6.3}, "LDA against r²SCAN": {"on_each_member's_sign": {"agree": 3, "disagree": 0}, "on_each_pair's_order": {"agree": 3, "disagree": 0}, "mean_difference": -3.6, "mean_absolute_difference_as_percent_of_the_mean_size": 4.3, "mean_absolute_difference_in_changes_between_members_as_percent_of_their_mean_size": 7.2}}}]}